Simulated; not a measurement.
{"subject": "A step of wet etching: the Si–H bond of Si(SiH₃)₃–H, attacked in water by HF₂⁻, with 6 further water molecules", "context": "The cluster is a free molecule that stands for one site of silicon, with no lattice to hold it. The etchant is met in buffered and dilute HF. Clusters and etchants are crossed systematically, so this needn't be a workable etch, and one step's rate isn't a film's etch rate.", "cluster_smiles": "[SiH3][Si:1]([SiH3])([SiH3])[H:2]", "etchant_smiles": "[F-:3].F", "numbered_atoms": "1 is the centre, 2 leaves it, and 3 or an atom like it attacks. Protons on N, O, S and halogens are free to move, so the names are of the starting forms.", "total_charge": -1, "method": {"search": "A learned potential (OrbMol-v2), with a correction for the solvent that we fitted to DFT, searched at random for the complexes, intermediates and saddles, with protons passing directly or by way of the other molecules. It kept only paths on which the named etchant breaks the named bond, though a water may bind the centre too, and which leave the cluster's other bonds whole. So an attack by another of the molecules, on another bond or on a capping group may be faster. Most of that search ran on a quicker network that we taught to copy the potential, which then refined the lowest. All structures are closed shells, so no path by way of radicals, or of the solid's own electrons and holes, was searched.", "structures_and_vibrations": "B3LYP-D4 in PySCF, in a C-PCM continuum of water with SMD's radii (but at least 2 Å for metals), then converged the lowest candidates, followed each saddle downhill to both its ends by relaxations in short steps, and gave the vibrations, by differences of its forces. Its basis is def2-SVP on H to F, and def2-TZVP on heavier atoms without the main groups' f functions, with diffuse functions on N, chalcogens and halogens. Every structure, vibration and energy here is from DFT or beyond. ", "energies": "Final energies are single points by PySCF, in the def2-TZVPD basis with density fitting, in SMD's continuum of water at 25 °C, with SMD18's radii for Br and I and at least 2 Å for each metal. Elements past Kr have def2's scalar-relativistic core potentials, and there is no other relativity, no spin–orbit coupling and no counterpoise correction. The second continuum is C-PCM, with 1.2 times the van der Waals radii (1.32 Å for H, and at least 2.4 Å for metals) and no surface tensions. The values in a vacuum are on the same structures. There most ions with two or more negative charges don't bind their last electrons, which only the basis holds in. CCSD(T) is a composite estimate of its basis limit in a vacuum, with ωB97M-V's solvation energy added: Hartree–Fock in quadruple zeta, MP2's correlation extrapolated from triple and quadruple zeta (both by PySCF), and Psi4's DLPNO-CCSD(T) less its local MP2 in triple zeta, with its normal cut-offs, but for a tight one on pairs and looser ones on triples. The bases are jun-cc-pV(n+d)Z for H, B to F and Al to Cl, cc-pwCVnZ for the d block, and aug-cc-pwCVnZ less its highest diffuse shell for the heavier p block, with core potentials from Cu on. The d block's outer cores and the heavier p block's d shells are correlated, and other cores are frozen. On 14 small reactions of ours, the local approximation was 0.014 eV (0.6% of their mean size) from canonical CCSD(T) on average, and at most 0.04 eV (3%), and bound every complex a little too weakly.", "charges_and_bond_orders": "Charges, Wiberg's bond orders (both in intrinsic atomic orbitals) and frontier levels are ωB97M-V's in SMD. Atoms are numbered by their lines in that point's own structure, and angles are in degrees.", "free_energies": "A free energy adds to each method's energy the zero-point and thermal terms of a rigid rotor and harmonic oscillator, with Grimme's free-rotor entropy for soft modes, at 1 mol/L. Each state is the lowest arrangement that was found for it, with no symmetry number or entropy of conformers, so values are for one bond. Changes of conformer and of hydrogen bonds, the moves of protons away from an intermediate's centre or within the reactants' and products' complexes, and a metal's uptake of water are all taken to be fast.", "barriers_and_rates": "The barrier is the largest rise in free energy along the path, from the separate reactants, their complex, or any intermediate that is reached before that rise's top. B3LYP-D4, with estimated thermal terms, judges which minima off the path are so reached. But where such a minimum seemed deep enough to raise the barrier, and its way in lay within about 30 kJ/mol of that top, ωB97M-V at 25 °C settles it for all methods. Every method's barrier is along the path that is lowest by ωB97M-V, which needn't be its own lowest. Rates are Eyring's, with no tunnelling or recrossing. The continuum is that of pure water at 25 °C at every temperature, which is a rough stand-in for a hot or concentrated bath, and its own entropy is counted in the energy. Bringing molecules together costs a gas's entropy here, so a barrier from the separate reactants probably grows too fast with temperature, by roughly 15 kJ/mol in 100 K, and these rates give no reliable activation energy."}, "known_errors": "These calculations missed their check against measurements, in every method. On 31 measured rates of molecules in water, ωB97M-V's barriers are 13 kJ/mol (17%) off on average, which is over a hundredfold in rate. It orders 49 of 53 clearly different pairs of molecules' rates rightly, but its differences are about as far off as the measured ones are large. Against 19 etch rates of Si, Ge and their compounds, each taken as one site's barrier, it's 27 kJ/mol (30%) off, and orders only 16 of 21 clear pairs rightly, so it doesn't predict selectivities. Its 22 activation energies are 30 kJ/mol (51%) too low on average. No molecule tested an oxidation, fluoride's attack on Si, or any bond of Si or Ge but Si–O, and nothing tested HfO₂, ZrO₂, a low-k film or any III–V compound but AlN. For Si–Si and Si–H bonds, ωB97M-V's barriers are 4 kJ/mol (5%) off on average against five etch rates of silicon, in baths with no oxidant. In our own tests, three new searches in place of the one, with an earlier and less thorough way of following them up, moved 102 barriers by 4 kJ/mol (6%) on average, 13 of them by over 10, and by at most 26. Converging and vibrating the structures again in a triple-zeta basis on every atom moved 21 smaller cases' barriers by 1.2 kJ/mol (1.4%) on average, and by at most 4. The forces leave out the grid's response. Adding it, on a finer grid, moved 34 structures' free energies by 0.3 kJ/mol on average (0.4% of a typical barrier), and by at most 3.", "separate_reactants": {"about": "The zero of every level is the cluster alone at 1 mol/L, and the etchant together with its waters at 1 mol/L, each in the continuum.", "cluster": {"centre": "Si2", "centre's_charge": -0.0, "centre's_neighbours": [{"atoms": "Si2–H8", "group": "H, which leaves", "length_ang": 1.491, "bond_order": 0.96, "charge": -0.09}, {"atoms": "Si2–Si1", "group": "SiH₃", "length_ang": 2.346, "bond_order": 1.0, "charge": 0.41, "angle_from_the_leaving_atom": 109}, {"atoms": "Si2–Si3", "group": "SiH₃", "length_ang": 2.346, "bond_order": 1.0, "charge": 0.41, "angle_from_the_leaving_atom": 109}, {"atoms": "Si2–Si4", "group": "SiH₃", "length_ang": 2.346, "bond_order": 1.0, "charge": 0.41, "angle_from_the_leaving_atom": 109}], "highest_filled_eV": -9.767, "lowest_empty_eV": 1.078}, "etchant_with_its_waters": {"molecules": "HF₂⁻ + 6 H₂O", "highest_filled_eV": -11.17}}, "mechanism": "associative: the centre takes a new group, and the bond breaks afterwards", "lowest_path_found": [{"point": "the reactants' complex", "molecules": "Si₄H₁₀ + HF₂⁻ + 6 H₂O", "free_energy_at_25_C_kJ_per_mol": {"ωB97M-V": 28.7, "PBE0-D3(BJ)": 29.1, "r²SCAN-D4": 28.5, "LC-ωPBE-D3(BJ)": 28.4, "ωB97M-V in C-PCM": 34.2}, "energy_without_thermal_terms_by_ωB97M-V_kJ_per_mol": -19.7, "centre": "Si2", "centre's_charge": -0.0, "centre's_neighbours": [{"atoms": "Si2–H5", "group": "H, which leaves", "length_ang": 1.485, "bond_order": 0.96, "charge": -0.09}, {"atoms": "Si2–Si1", "group": "SiH₃", "length_ang": 2.346, "bond_order": 1.0, "charge": 0.41, "angle_from_the_leaving_atom": 110}, {"atoms": "Si2–Si3", "group": "SiH₃", "length_ang": 2.346, "bond_order": 1.0, "charge": 0.41, "angle_from_the_leaving_atom": 110}, {"atoms": "Si2–Si4", "group": "SiH₃", "length_ang": 2.346, "bond_order": 1.0, "charge": 0.41, "angle_from_the_leaving_atom": 109}]}, {"point": "saddle 1", "what": "Between the two ends of its descents, Si2–F7 forms.", "unstable_mode_per_cm": "84i", "that_mode_mostly_changes": ["Si2–F7"], "free_energy_at_25_C_kJ_per_mol": {"ωB97M-V": 81.9, "PBE0-D3(BJ)": 84.1, "r²SCAN-D4": 84.7, "LC-ωPBE-D3(BJ)": 84.7, "ωB97M-V in C-PCM": 81.5}, "energy_without_thermal_terms_by_ωB97M-V_kJ_per_mol": 32.7, "centre": "Si2", "centre's_charge": 0.24, "centre's_neighbours": [{"atoms": "Si2–H5", "group": "H, which leaves", "length_ang": 1.488, "bond_order": 0.93, "charge": -0.13}, {"atoms": "Si2–Si1", "group": "SiH₃", "length_ang": 2.343, "bond_order": 0.97, "charge": 0.38, "angle_from_the_leaving_atom": 119}, {"atoms": "Si2–Si3", "group": "SiH₃", "length_ang": 2.419, "bond_order": 0.88, "charge": 0.24, "angle_from_the_leaving_atom": 96}, {"atoms": "Si2–Si4", "group": "SiH₃", "length_ang": 2.339, "bond_order": 0.98, "charge": 0.37, "angle_from_the_leaving_atom": 118}, {"atoms": "Si2–F7", "group": "F", "length_ang": 2.115, "bond_order": 0.17, "charge": -0.71, "hydrogen_bonds_accepted": 1, "angle_from_the_leaving_atom": 82}]}, {"point": "intermediate 1", "what": "an adduct", "molecules": "Si₄H₁₀F⁻ + HF + 6 H₂O", "free_energy_at_25_C_kJ_per_mol": {"ωB97M-V": 68.1, "PBE0-D3(BJ)": 66.6, "r²SCAN-D4": 71.0, "LC-ωPBE-D3(BJ)": 70.8, "ωB97M-V in C-PCM": 71.1}, "energy_without_thermal_terms_by_ωB97M-V_kJ_per_mol": 24.4, "centre": "Si2", "centre's_charge": 0.35, "centre's_neighbours": [{"atoms": "Si2–H5", "group": "H, which leaves", "length_ang": 1.493, "bond_order": 0.89, "charge": -0.16}, {"atoms": "Si2–Si1", "group": "SiH₃", "length_ang": 2.341, "bond_order": 0.97, "charge": 0.34, "angle_from_the_leaving_atom": 123}, {"atoms": "Si2–Si3", "group": "SiH₃", "length_ang": 2.34, "bond_order": 0.97, "charge": 0.37, "angle_from_the_leaving_atom": 120}, {"atoms": "Si2–Si4", "group": "SiH₃", "length_ang": 2.474, "bond_order": 0.81, "charge": 0.18, "angle_from_the_leaving_atom": 90}, {"atoms": "Si2–F6", "group": "F", "length_ang": 1.912, "bond_order": 0.26, "charge": -0.68, "hydrogen_bonds_accepted": 1, "angle_from_the_leaving_atom": 86}]}, {"point": "saddle 2", "what": "Between the two ends of its descents, Si2–H5 breaks, H23 moves from F7 to O10 and H29 moves from O10 to H5.", "unstable_mode_per_cm": "1073i", "that_mode_mostly_changes": ["H5–H29", "O10–H29"], "free_energy_at_25_C_kJ_per_mol": {"ωB97M-V": 104.4, "PBE0-D3(BJ)": 101.1, "r²SCAN-D4": 94.6, "LC-ωPBE-D3(BJ)": 100.9, "ωB97M-V in C-PCM": 116.3}, "energy_without_thermal_terms_by_ωB97M-V_kJ_per_mol": 69.5, "centre": "Si2", "centre's_charge": 0.4, "centre's_neighbours": [{"atoms": "Si2–H5", "group": "H₂, which leaves", "length_ang": 1.861, "bond_order": 0.34, "charge": -0.28}, {"atoms": "Si2–Si1", "group": "SiH₃", "length_ang": 2.351, "bond_order": 0.97, "charge": 0.38, "angle_from_the_leaving_atom": 89}, {"atoms": "Si2–Si3", "group": "SiH₃", "length_ang": 2.343, "bond_order": 0.97, "charge": 0.38, "angle_from_the_leaving_atom": 81}, {"atoms": "Si2–Si4", "group": "SiH₃", "length_ang": 2.34, "bond_order": 0.97, "charge": 0.39, "angle_from_the_leaving_atom": 78}, {"atoms": "Si2–F6", "group": "F", "length_ang": 1.758, "bond_order": 0.41, "charge": -0.64, "hydrogen_bonds_accepted": 1, "angle_from_the_leaving_atom": 178}], "other_changing_bonds": [{"atoms": "H5–H29", "length_ang": 1.047, "bond_order": 0.37}, {"atoms": "F7–H23", "length_ang": 1.398, "bond_order": 0.22}, {"atoms": "O10–H23", "length_ang": 1.048, "bond_order": 0.62}, {"atoms": "O10–H29", "length_ang": 1.192, "bond_order": 0.45}]}, {"point": "the products' complex", "molecules": "Si₄H₉F₂⁻ + H₂ + 6 H₂O", "free_energy_at_25_C_kJ_per_mol": {"ωB97M-V": -28.9, "PBE0-D3(BJ)": -6.5, "r²SCAN-D4": -16.3, "LC-ωPBE-D3(BJ)": -20.3, "ωB97M-V in C-PCM": -21.9}, "energy_without_thermal_terms_by_ωB97M-V_kJ_per_mol": -56.7, "centre": "Si2", "centre's_charge": 0.56, "centre's_neighbours": [{"atoms": "Si2–H5", "group": "H₂, which leaves", "length_ang": 5.456, "bond_order": 0, "charge": 0.01}, {"atoms": "Si2–Si1", "group": "SiH₃", "length_ang": 2.344, "bond_order": 0.97, "charge": 0.39}, {"atoms": "Si2–Si3", "group": "SiH₃", "length_ang": 2.345, "bond_order": 0.97, "charge": 0.39}, {"atoms": "Si2–Si4", "group": "SiH₃", "length_ang": 2.344, "bond_order": 0.97, "charge": 0.39}, {"atoms": "Si2–F6", "group": "F", "length_ang": 2.359, "bond_order": 0.14, "charge": -0.64, "hydrogen_bonds_accepted": 3}, {"atoms": "Si2–F7", "group": "F", "length_ang": 1.693, "bond_order": 0.52, "charge": -0.63, "hydrogen_bonds_accepted": 0}]}], "barrier": {"at_25_C_kJ_per_mol": {"ωB97M-V": 104.4, "PBE0-D3(BJ)": 101.1, "r²SCAN-D4": 94.6, "LC-ωPBE-D3(BJ)": 100.9, "ωB97M-V in C-PCM": 116.3}, "range_over_the_methods_kJ_per_mol": 21.7, "that_range_as_percent_of_ωB97M-V's_barrier": 21, "by_ωB97M-V_it_runs": "from the separate reactants to saddle 2", "its_parts_by_ωB97M-V_kJ_per_mol": {"energy_in_a_vacuum": 80.2, "the_continuum": -10.7, "zero_point_energy": -11.0, "thermal_enthalpy": 6.7, "minus_T_times_entropy": 39.3}, "the_same_rise_by_the_structures'_B3LYP-D4_kJ_per_mol": 114.7}, "rates": [{"celsius": 25, "barrier_by_ωB97M-V_kJ_per_mol": 104.4, "log10_of_the_rate_per_second_with_1_mol_per_L_of_etchant": {"ωB97M-V": -5.5, "PBE0-D3(BJ)": -4.9, "r²SCAN-D4": -3.8, "LC-ωPBE-D3(BJ)": -4.9, "ωB97M-V in C-PCM": -7.6}, "log10_of_the_dilute_rate_constant_from_the_separate_reactants_by_ωB97M-V_L_per_mol_s": -5.5}, {"celsius": 80, "barrier_by_ωB97M-V_kJ_per_mol": 112.8, "log10_of_the_rate_per_second_with_1_mol_per_L_of_etchant": {"ωB97M-V": -3.8, "PBE0-D3(BJ)": -3.3, "r²SCAN-D4": -2.4, "LC-ωPBE-D3(BJ)": -3.3, "ωB97M-V in C-PCM": -5.6}}], "another_path": {"mechanism": "direct: no adduct of the new group was found to lie on the path", "points": ["the reactants' complex", {"point": "saddle 3", "what": "Between the two ends of its descents, Si2–F6 forms, Si2–H5 breaks, H23 moves from F7 to O10 and H29 moves from O10 to H5.", "unstable_mode_per_cm": "968i", "that_mode_mostly_changes": ["O10–H29", "H5–H29"], "free_energy_at_25_C_kJ_per_mol": {"ωB97M-V": 106.7, "PBE0-D3(BJ)": 104.3, "r²SCAN-D4": 96.6, "LC-ωPBE-D3(BJ)": 103.0, "ωB97M-V in C-PCM": 118.8}, "energy_without_thermal_terms_by_ωB97M-V_kJ_per_mol": 69.7, "centre": "Si2", "centre's_charge": 0.38, "centre's_neighbours": [{"atoms": "Si2–H5", "group": "H₂, which leaves", "length_ang": 1.871, "bond_order": 0.32, "charge": -0.27}, {"atoms": "Si2–Si1", "group": "SiH₃", "length_ang": 2.345, "bond_order": 0.97, "charge": 0.39, "angle_from_the_leaving_atom": 84}, {"atoms": "Si2–Si3", "group": "SiH₃", "length_ang": 2.346, "bond_order": 0.97, "charge": 0.38, "angle_from_the_leaving_atom": 83}, {"atoms": "Si2–Si4", "group": "SiH₃", "length_ang": 2.342, "bond_order": 0.97, "charge": 0.4, "angle_from_the_leaving_atom": 78}, {"atoms": "Si2–F6", "group": "F", "length_ang": 1.769, "bond_order": 0.4, "charge": -0.61, "hydrogen_bonds_accepted": 2, "angle_from_the_leaving_atom": 179}], "other_changing_bonds": [{"atoms": "H5–H29", "length_ang": 1.016, "bond_order": 0.41}, {"atoms": "F7–H23", "length_ang": 1.461, "bond_order": 0.19}, {"atoms": "O10–H23", "length_ang": 1.031, "bond_order": 0.65}, {"atoms": "O10–H29", "length_ang": 1.236, "bond_order": 0.42}]}, "the products' complex"], "barrier_at_25_C_kJ_per_mol": {"ωB97M-V": 106.7, "PBE0-D3(BJ)": 104.3, "r²SCAN-D4": 96.6, "LC-ωPBE-D3(BJ)": 103.0, "ωB97M-V in C-PCM": 118.8}}, "net_reaction": {"about": "That bond's reaction with the neutral reagent, between separate molecules in the continuum with no explicit water, each at 1 mol/L but for water, which is pure. Against eight measured equilibria, ωB97M-V's net reactions are 28 kJ/mol (109%) too favourable for the four in which HF replaces a borate's OH, and 6 (47%) off on average for the rest. Against the NBS tables (Wagman et al., J. Phys. Chem. Ref. Data 11, Suppl. 2, 1982), ωB97M-V in SMD hydrates a lone HF 14 kJ/mol (43%) too weakly, and a water 4 kJ/mol (16%) too strongly, which by itself makes the side with HF too high.", "smiles": "F + [SiH3][SiH]([SiH3])[SiH3] >> F[Si]([SiH3])([SiH3])[SiH3] + [H][H]", "free_energy_at_25_C_kJ_per_mol": {"ωB97M-V": -65.8, "PBE0-D3(BJ)": -56.1, "r²SCAN-D4": -70.6, "LC-ωPBE-D3(BJ)": -60.0, "CCSD(T)": -62.2, "ωB97M-V in C-PCM": -70.2}, "energy_without_thermal_terms_by_ωB97M-V_kJ_per_mol": -60.6}, "starts_in_the_search": 9715, "series": ["Si–H, with H or SiH₃ on the centre, in which what changes is the number of SiH₃ groups on the centre", "Si–H, with OH or SiH₃ on the centre, in which what changes is the number of SiH₃ groups on the centre", "Si–H, with F or SiH₃ on the centre, in which what changes is the number of SiH₃ groups on the centre", "Si–H, with SiH₃ or GeH₃ on the centre, in which what changes is the number of GeH₃ groups on the centre", "M–H with three M′H₃ groups, in which what changes is the elements M and M′", "Si–H, with SiH₃ or OSiH₃ on the centre, in which what changes is the number of OSiH₃ groups on the centre", "Si(SiH₃)₃–H with each etchant"], "structures_ang": {"the separate cluster": ["Si -0.854 -2.035 -0.219", "Si -0.554 0.232 0.304", "Si -0.176 1.452 -1.663", "Si 1.281 0.477 1.745", "H 0.366 -2.557 -0.890", "H -1.093 -2.835 1.012", "H -2.010 -2.222 -1.136", "H -1.780 0.748 0.977", "H 1.048 0.942 -2.337", "H 0.017 2.896 -1.365", "H -1.322 1.314 -2.602", "H 1.491 1.907 2.096", "H 1.077 -0.292 3.001", "H 2.510 -0.028 1.078"], "the reactants' complex": ["Si -1.768 -3.066 0.200", "Si -0.078 -2.350 -1.261", "Si -1.012 -1.254 -3.113", "Si 1.133 -4.215 -2.009", "H 0.843 -1.431 -0.545", "F 2.391 3.022 1.975", "F 1.233 3.969 0.245", "O 0.767 1.667 -1.233", "O 0.081 2.424 3.407", "O -1.527 0.949 0.190", "O 2.325 0.500 0.815", "O -1.318 3.533 1.223", "O -0.037 -0.109 2.203", "H -2.671 -1.944 0.569", "H -1.187 -3.634 1.445", "H -2.581 -4.121 -0.461", "H -1.793 -2.232 -3.917", "H 0.052 -0.682 -3.980", "H -1.925 -0.158 -2.698", "H 2.217 -3.808 -2.943", "H 1.749 -4.944 -0.867", "H 0.226 -5.150 -2.725", "H 1.830 3.513 1.112", "H 0.929 2.544 -0.828", "H -0.095 1.386 -0.852", "H -0.515 2.851 2.750", "H 0.972 2.623 3.050", "H -2.279 0.409 -0.093", "H -1.081 0.451 0.926", "H 1.847 0.799 0.007", "H 2.484 1.338 1.299", "H -0.462 3.786 0.816", "H -1.525 2.663 0.816", "H 0.823 -0.038 1.727", "H -0.048 0.710 2.752"], "saddle 1": ["Si 0.489 -1.351 2.696", "Si 2.464 -0.970 1.493", "Si 3.310 -3.235 1.563", "Si 2.395 -0.851 -0.842", "H 3.631 -0.356 2.182", "F -3.027 3.109 -2.220", "F 1.745 1.017 1.577", "O -3.815 1.000 -0.593", "O -2.670 2.081 1.674", "O -0.694 2.621 -2.213", "O -1.473 -0.520 -1.006", "O -0.345 1.606 0.234", "O -0.609 0.219 -3.489", "H 0.537 -0.660 4.016", "H 0.259 -2.798 2.980", "H -0.720 -0.859 1.983", "H 4.650 -3.440 0.922", "H 3.479 -3.746 2.963", "H 2.414 -4.239 0.904", "H 1.482 -1.907 -1.363", "H 1.958 0.445 -1.426", "H 3.747 -1.150 -1.398", "H -1.989 2.906 -2.224", "H -3.093 0.358 -0.774", "H -3.632 1.744 -1.205", "H -2.780 1.463 2.413", "H -3.175 1.676 0.925", "H -0.587 1.804 -2.768", "H -0.484 2.315 -1.286", "H -1.304 -1.360 -0.553", "H -0.981 0.172 -0.489", "H 0.477 1.404 0.774", "H -1.070 1.826 0.863", "H 0.286 -0.107 -3.668", "H -0.879 -0.216 -2.644"], "intermediate 1": ["Si -1.310 -1.136 0.870", "Si -0.453 -1.562 -1.266", "Si -1.457 -3.284 -2.491", "Si 1.193 -3.141 -0.309", "H 0.662 -0.769 -1.862", "F -1.608 -0.246 -2.036", "F -2.799 2.795 0.379", "O 2.898 0.755 -1.139", "O -1.383 2.257 -1.417", "O 2.643 0.215 1.542", "O -1.601 2.397 2.731", "O 1.078 2.807 -0.639", "O 1.031 2.396 2.102", "H -1.575 -2.440 1.546", "H -0.308 -0.424 1.710", "H -2.571 -0.346 0.935", "H -2.038 -4.277 -1.543", "H -2.550 -2.880 -3.423", "H -0.446 -4.019 -3.306", "H 2.308 -3.489 -1.255", "H 1.915 -2.615 0.903", "H 0.681 -4.476 0.151", "H -2.126 2.525 -0.473", "H 2.352 0.101 -1.605", "H 2.847 0.485 -0.188", "H -0.429 2.429 -1.141", "H -1.456 1.289 -1.653", "H 2.013 0.923 1.813", "H 2.156 -0.618 1.646", "H -2.079 2.512 1.874", "H -1.903 1.542 3.075", "H 1.728 2.119 -0.917", "H 1.066 2.735 0.345", "H 0.075 2.372 2.376", "H 1.449 3.065 2.665"], "saddle 2": ["Si 0.444 -0.406 -2.484", "Si -1.554 0.005 -1.315", "Si -1.992 -0.521 0.925", "Si -2.798 1.807 -2.141", "H -0.726 1.462 -0.507", "F -2.401 -1.340 -2.066", "F 2.064 -0.850 0.744", "O 2.995 2.963 -1.054", "O 1.968 -0.683 3.370", "O 1.236 1.443 0.572", "O 0.900 1.822 3.177", "O -1.295 -3.830 -1.270", "O 0.674 -3.073 0.556", "H 0.123 -0.382 -3.941", "H 1.505 0.605 -2.248", "H 1.007 -1.751 -2.194", "H -0.766 -0.578 1.757", "H -2.720 -1.809 1.098", "H -2.855 0.556 1.489", "H -3.386 2.593 -1.020", "H -1.922 2.725 -2.921", "H -3.920 1.403 -3.037", "H 1.586 0.456 0.609", "H 2.914 2.508 -1.906", "H 2.398 2.461 -0.461", "H 2.071 -0.805 2.388", "H 2.866 -0.713 3.730", "H 1.052 1.692 1.529", "H 0.188 1.445 0.003", "H -0.033 1.786 3.437", "H 1.263 0.922 3.382", "H -0.602 -3.505 -0.652", "H -1.744 -3.023 -1.581", "H 0.292 -3.173 1.441", "H 1.168 -2.212 0.591"], "the products' complex": ["Si 3.144 -0.349 -0.855", "Si 1.605 1.074 -1.903", "Si -0.211 0.024 -2.952", "Si 1.091 3.035 -0.726", "H 0.698 -4.306 -2.012", "F 0.359 0.269 -0.068", "F 2.496 1.656 -3.219", "O 1.004 0.622 2.490", "O -2.749 -1.356 3.487", "O -2.838 -1.788 0.692", "O -0.128 -2.307 0.391", "O -2.166 0.921 0.382", "O -1.645 1.217 3.120", "H 4.446 -0.353 -1.583", "H 2.649 -1.749 -0.818", "H 3.414 0.085 0.541", "H -1.492 0.682 -2.585", "H -0.083 0.095 -4.436", "H -0.302 -1.410 -2.578", "H 1.660 4.236 -1.402", "H -0.379 3.234 -0.627", "H 1.646 2.994 0.653", "H 0.819 0.503 1.526", "H 1.582 1.399 2.533", "H -0.679 1.046 3.019", "H -2.356 -0.455 3.457", "H -2.826 -1.597 2.537", "H -1.912 -2.097 0.550", "H -2.775 -0.827 0.499", "H 0.145 -2.809 -0.393", "H 0.102 -1.369 0.183", "H -2.470 1.565 -0.274", "H -1.221 0.731 0.150", "H -1.953 1.258 2.189", "H 1.324 -3.874 -1.967"], "saddle 3": ["Si 1.031 -0.545 -2.507", "Si -0.816 0.340 -1.365", "Si -1.308 0.075 0.914", "Si -1.615 2.346 -2.270", "H 0.436 1.570 -0.716", "F -2.028 -0.792 -1.982", "F 2.580 -1.097 1.217", "O -4.668 -0.259 -1.258", "O 2.231 -0.383 3.701", "O 2.325 1.264 0.471", "O 1.905 2.220 2.944", "O -1.034 -3.417 -1.259", "O 0.755 -2.920 0.809", "H 1.757 0.565 -3.182", "H 1.992 -1.231 -1.607", "H 0.612 -1.517 -3.554", "H -0.104 -0.070 1.763", "H -2.205 -1.085 1.168", "H -2.024 1.302 1.366", "H -1.930 3.315 -1.185", "H -0.588 2.968 -3.150", "H -2.852 2.165 -3.082", "H 2.420 0.269 0.723", "H -4.766 0.675 -1.499", "H -3.764 -0.487 -1.548", "H 2.406 -0.719 2.778", "H 3.043 -0.559 4.199", "H 2.154 1.724 1.343", "H 1.284 1.410 -0.179", "H 0.977 2.466 3.076", "H 1.992 1.313 3.339", "H -0.405 -3.165 -0.544", "H -1.489 -2.593 -1.502", "H 0.261 -2.943 1.642", "H 1.435 -2.202 0.935"]}, "run_times": ["search by a learned potential (OrbMol-v2) plus a model of solvation (35 atoms): 822 s on 32 vCPUs (AMD EPYC).", "convergence of saddles, with the descents to their ends, by B3LYP-D4 in C-PCM water, in PySCF, 3 runs (35 atoms): 1,003 to 1,382 s each on 16 vCPUs (AMD EPYC).", "relaxation of the lowest candidates by B3LYP-D4 in C-PCM water, in PySCF, 4 runs (35 atoms): 103 to 780 s each on 16 vCPUs (AMD EPYC, Intel Xeon).", "vibrations by B3LYP-D4 in C-PCM water, in PySCF, 6 runs (35 atoms): 973 to 1,362 s each on 32 vCPUs (AMD EPYC, Intel Xeon).", "search by a learned potential (OrbMol-v2) plus a model of solvation, 3 runs (14 to 21 atoms): 19 to 1,103 s each on 16 vCPUs (AMD EPYC).", "relaxation of the lowest candidates by B3LYP-D4 in C-PCM water, in PySCF, 5 runs (2 to 21 atoms): 12 to 281 s each on 4 vCPUs (AMD EPYC).", "vibrations by B3LYP-D4 in C-PCM water, in PySCF, 3 runs (14 to 21 atoms): 98 to 340 s each on 16 vCPUs (AMD EPYC).", "search by a learned potential (OrbMol-v2) plus a model of solvation, 2 runs (2 atoms): 11 to 13 s each on 4 vCPUs (AMD EPYC).", "vibrations by B3LYP-D4 in C-PCM water, in PySCF, 2 runs (2 atoms): 4 to 7 s each on 4 vCPUs (AMD EPYC).", "def2-TZVPD single points in PySCF, in four functionals in SMD water, and in ωB97M-V also in C-PCM and a vacuum, 6 runs (35 atoms): 762 to 981 s each on 8 vCPUs (AMD EPYC, Intel Xeon).", "def2-TZVPD single points in PySCF, in four functionals in SMD water, and in ωB97M-V also in C-PCM and a vacuum, 5 runs (2 to 21 atoms): 5 to 374 s each on 4 vCPUs (AMD EPYC)."]}